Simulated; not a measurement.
{"formula": "Ca3Ag2In4", "space_group": "C2/m", "property": "surface energy and work function", "of": {"face": "(0 1 0)", "termination": "Ca3Ag2In4, with Ca3Ag2In4 at 2.42 Å beneath it as cut"}, "method": {"name": "r²SCAN on a slab", "program": "dft", "known_error": "In our r²SCAN tests, work functions were 0.2 eV too low on average and up to 0.7 (37 faces of 16 crystals), and five elements' mean surface energies within 21% of measurement; compounds' are untested."}, "notes": ["The surface stress is rough: in our test on one face of a metal, it went from 0.8 to 1.9 N/m with the mesh and the thickness.", "The cut breaks 16.8 Ca–In (3.32 to 3.46 Å), 8.4 Ca–Ag (3.27 to 3.37 Å), 4.2 Ag–In (2.80 Å) and 2.1 In–In (2.92 Å) bonds per nm², for the two new faces together.", "The slab is bare and stoichiometric. A learned potential (PET-OMat) chose its cut and starting positions, from which r²SCAN relaxed it. A reconstruction may have been missed, and no other thickness was tried."], "values": {"surface_energy_J_per_m2": 0.88, "work_function_eV": 3.82, "tensile_surface_stress_averaged_over_directions_N_per_m": 0.9, "outer_atoms_move_out_from_slab_middle_A": {"Ca": {"least": -0.19, "greatest": 0.06}, "Ag": -0.16, "In": 0.17}}, "structure": {"cell": {"a": 11.287, "b": 4.837, "c": 9.3, "beta": 115.08}, "sites": [["Ca", "2a", 0, 0, 0], ["Ca", "4i", 0.3199, 0, 0.3569], ["Ag", "4i", 0.409, 0, 0.738], ["In", "4i", 0.0228, 0, 0.3591], ["In", "4i", 0.2619, 0, 0.9189]], "relaxed_in": "r²SCAN", "starting_structure": "a calculated one from the Alexandria database", "slab": {"atoms": 45, "thickness_A": 12.1, "surface_cell": {"a": 9.3, "b": 11.18, "gamma": 66.2}}}, "ground_state": {"method": "r²SCAN", "program": "dft", "energy_above_hull_meV_per_atom": 2, "magnetic_order": "none"}, "notes_on_the_results": {"notes": ["Relaxing forms new Ag–Ag bonds of 2.99 Å."]}, "run_times": {"this_property": ["The learned potential PET-OMat, first guess at the structure, which DFT may not use (9 atoms): 7 s on 4 vCPUs (AMD EPYC).", "The learned potential PET-OMat, screening and relaxations of candidate slabs, 3 runs (at most 112 atoms): from 52 s (1 face) to 6.0 min (16 faces) on 16 vCPUs (AMD EPYC), summing to 8.0 min.", "r²SCAN relaxation in a fixed cell, 5 runs (cell with vacuum): from 30 s (18 atoms, 64 k-points, 5 steps) to 2.6 min (27 atoms, 64 k-points, 5 steps) on 16 vCPUs, summing to 6.4 min.", "r²SCAN single point, 9 runs: from 19 s (18 atoms, 144 k-points, cell with vacuum) to 1.7 min (54 atoms, 42 k-points, cell with vacuum) on 16 vCPUs, summing to 8.9 min.", "Together these used 6.2 vCPU-hours.", "These runs were for 5 cuts of its faces together."]}}